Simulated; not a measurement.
{"formula": "La2YC6", "space_group": "C2/m", "property": "electric field gradients and quadrupole couplings", "method": {"name": "r²SCAN", "program": "dft", "known_error": "In our tests on 74 crystals, 83 quadrupole couplings of various elements lay typically 10% from the measured ones, and within 25% four times in five, though small ones can be far off."}, "notes": ["The gradients are for atoms at rest. Vzz is the tensor's principal value of largest size. A coupling is the size of eQVzz/h, for the isotope's tabulated quadrupole moment Q (Stone, IAEA, INDC(NDS)-0833, 2021). A site's number counts its element's sites in the structure's order."], "caution": "Some of these results are doubtful; see the notes after them.", "structure": {"cell": {"a": 7.567, "b": 3.84, "c": 10.025, "beta": 98.3}, "sites": [["La", "4i", 0.334, 0, 0.3272], ["Y", "2a", 0, 0, 0], ["C", "4i", 0.0654, 0, 0.4651], ["C", "4i", 0.2638, 0, 0.8818], ["C", "4i", 0.4009, 0, 0.8191]], "relaxed_in": "r²SCAN", "starting_structure": "a calculated one from the Materials Project"}, "values": {"sites": {"La": {"Vzz_1e21_V_per_m2": -16.9, "asymmetry": 0.27, "Vzz_axis": "towards a neighbouring C", "isotope": "139La", "quadrupole_coupling_size_MHz": 84.2, "highest_NQR_line_MHz": 17.9}, "Y": {"Vzz_1e21_V_per_m2": -13.5, "asymmetry": 0.16}, "C1": {"Vzz_1e21_V_per_m2": -5.99, "asymmetry": 0.01}, "C2": {"Vzz_1e21_V_per_m2": -6.38, "asymmetry": 0.01}, "C3": {"Vzz_1e21_V_per_m2": -5.84, "asymmetry": 0.02}}}, "ground_state": {"method": "r²SCAN", "program": "dft", "energy_above_hull_meV_per_atom": 28, "magnetic_order": "none"}, "notes_on_the_results": {"notes": ["At Y, C1, C2 and C3, a coarser mesh of k-points may change the gradient by up to a quarter, or by 0.04 × 10²¹ V/m² where it is small."]}, "run_times": {"this_property": ["r²SCAN single point with electric field gradients, 2 runs (9 atoms): 13 s (1,600 k-points) and 22 s (2,904 k-points) on 16 vCPUs (AMD EPYC)."]}}